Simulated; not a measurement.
{"formula": "FeV2O6", "space_group": "P4_2nm", "property": "relaxed structure and formation energy", "method": {"name": "r²SCAN+U (U = 2.5 eV on Fe and 1 eV on V)", "program": "dft", "known_error": "On oxides and halides with a U in our tests, it missed measured formation enthalpies by 0.03 eV per atom and volumes by 1% on average. Its competing phases and elements may have used any of our builds. Put on one zero, their energies agreed within 0.13 meV per atom in nine of ten, but about one magnetic run in fifty ended in another state."}, "notes": ["A learned potential took the relaxation's first steps, and DFT finished it. No distortion of lower symmetry was looked for, except any that an order of spins or orbitals brings, so the crystal may be unstable against one.", "The hull is built from a list of measured and predicted phases of these elements, in the same method. Most of those were relaxed by a learned potential and then loosely by DFT, which in a few left the potential's cell as it was.", "The energies of the metals with a U, and of O₂, F₂ and Cl₂, each have a shift that is fitted to measured formation enthalpies.", "A label such as V1 counts that element's sites, in the structure's order.", "The formation energy is relative to Fe's fitted energy, V's fitted energy and O₂'s fitted energy.", "Its gap is called direct or indirect in the zone of the magnetic cell, which is twice as large as the crystal's primitive cell and folds its bands.", "In our tests on oxides, the gap in r²SCAN with a U missed measured ones by 0.5 eV on average, and was about as often too wide as too narrow.", "r²SCAN+U can choose the wrong magnetic order, or give one to a crystal that really has none.", "With a U, an order of the d orbitals can distort a crystal far more than it really does."], "caution": "Some of these results are doubtful; see the notes after them.", "values": {"formation_energy_eV_per_atom": -2.143, "energy_above_hull_meV_per_atom": 60, "band_gap_eV": 0.95, "gap_is_direct": false, "least_direct_gap_eV": 0.98, "density_g_per_cm3": 4.72, "volume_Å3_per_atom": 9.92, "magnetic_order": "antiferromagnetic", "kind_of_order_is_decided_in_this_method": true, "net_moment_μB_per_formula_unit": 0.0, "dimensions_of_bonding": 3, "is_polar": true, "nearest_neighbours_Å": {"V–O": 1.78, "Fe–O": 1.97}, "neighbours": {"Fe": "6 O (2 at 1.97, 2 at 2.00 and 2 at 2.02 Å) [FeO₆ octahedron, angles 82 to 98°]", "V1": "6 O (2 at 1.87, 2 at 1.92 and 2 at 1.99 Å) [VO₆ octahedron, angles 76 to 98°]", "V2": "6 O (2 at 1.78, 2 at 1.86 and 2 at 2.00 Å) [VO₆ octahedron, uneven bonds, angles 82 to 96°]", "O1": "2 V at 1.78 and 1.99 Å and 1 Fe at 1.97 Å", "O2": "2 V at 1.87 and 2.00 Å and 1 Fe at 2.00 Å", "O3": "2 V at 1.86 and 1.92 Å and 1 Fe at 2.02 Å"}, "shortest_distances_of_other_pairs_Å": {"V–V": 2.87, "Fe–V": 2.92}, "lowest_mixture_of_other_formulas": [{"formula": "Fe2V4O13", "space_group": "P2_1/c", "share_of_atoms": 0.528, "formation_energy_eV_per_atom": -2.169, "structure_is_from": "the Materials Project"}, {"formula": "VO2", "space_group": "P2_1/c", "share_of_atoms": 0.333, "formation_energy_eV_per_atom": -2.465, "structure_is_from": "our own calculations"}, {"formula": "Fe2O3", "space_group": "R-3c", "share_of_atoms": 0.139, "formation_energy_eV_per_atom": -1.703, "structure_is_from": "the Materials Project"}], "energy_above_that_mixture_meV_per_atom": 60}, "measured": ["Measured on Fe(VO3)2 (phase not stated): formation enthalpy -1899 kJ/mol (298 K)."], "structure": {"cell": {"a": 4.504, "c": 8.801}, "sites": [["Fe", "2a", 0, 0, 0], ["V", "2a", 0, 0, 0.3315], ["V", "2a", 0, 0, 0.6578], ["O", "4c", 0.1918, 0.1918, 0.5099], ["O", "4c", 0.206, 0.206, 0.829], ["O", "4c", 0.2081, 0.2081, 0.1737]], "relaxed_in": "r²SCAN+U (U = 2.5 eV on Fe and 1 eV on V)", "before_relaxation": {"source": "a guess, made by putting other elements into another crystal's structure, and relaxing or resizing it with learned potentials", "space_group": "P4_2/mnm", "cell": {"a": 4.484, "c": 8.457}, "sites": [["Fe", "2a", 0, 0, 0], ["V", "4e", 0, 0, 0.334], ["O", "4f", 0.3021, 0.3021, 0], ["O", "8j", 0.3017, 0.3017, 0.3281]]}}, "notes_on_the_results": {"notes": ["The crystal's relaxation began in space group P4_2/mnm with 18 atoms in the primitive cell, and didn't keep that symmetry.", "Through its 6 O, Fe shares edges with 2 V, and corners with 8 V. Through its 6 O, each V shares edges with 1 Fe and 1 V, and corners with 4 Fe and 4 V (V–O–V 132 to 138°).", "Another structure of this formula, one from the Materials Project in space group C2/c, lies 44 meV per atom below the crystal. That structure has a formation energy of −2.188 eV per atom and 13.6 Å³ per atom, and is listed with 18 atoms in its primitive cell. On its own mesh of k-points, that structure's gap is 1.2 eV in r²SCAN+U (a full calculation may find another magnetic order, and a gap that differs by about 1 eV).", "Occupations of the d shells' natural orbitals, out of 1 for each spin, with U = 2.5 eV on Fe and 1 eV on V: Fe, majority 1.00, 0.99 × 2, 0.98 × 2 and minority 0.27, 0.26, 0.10 × 2, 0.07; V1, majority 0.94, 0.36, 0.29, 0.26, 0.24 and minority 0.31, 0.28, 0.19, 0.17, 0.10; V2, majority 0.38, 0.37, 0.29 × 2, 0.23 and minority 0.37 × 2, 0.29, 0.28, 0.20.", "The electrons with a U may settle in several states, and this is the lowest that a search found in this cell. The orbitals with a U have less symmetry than the starting structure, and the atoms were free to follow."]}, "run_times": {"relaxation_and_ground_state": ["The learned potential PET-OMat, first guess at the structure, which DFT may not use (18 atoms): 17 s on 4 vCPUs (AMD EPYC).", "r²SCAN+U single point, 19 runs: from 16 s to 3.0 min (both of those: 18 atoms, 75 k-points, spin-polarised) on 4 vCPUs (Intel Xeon), summing to 17 min.", "r²SCAN+U single point, 12 runs (spin-polarised): from 14 s (36 atoms, 50 k-points, light settings) to 53 s (36 atoms, 147 k-points) on 16 vCPUs, summing to 5.7 min.", "r²SCAN+U search for the lowest filling of the orbitals, 4 runs (spin-polarised, light settings): from 49 s (36 atoms, 9 k-points) to 6.2 min (18 atoms, 18 k-points) on 4 vCPUs (Intel Xeon), summing to 15 min.", "r²SCAN+U relaxation, 6 runs (spin-polarised): from 20 s (18 atoms, 100 k-points, 2 steps) to 2.7 min (36 atoms, 75 k-points, 9 steps) on 16 vCPUs (Intel Xeon), summing to 6.3 min.", "r²SCAN+U single point (18 atoms, 75 k-points, spin-polarised): 90 s on 4 vCPUs (Intel Xeon).", "r²SCAN+U single point with band energies, 2 runs (36 atoms, 147 k-points, spin-polarised): 43 s (bands at 18 k-points) and 2.0 min (bands at 59 k-points) on 16 vCPUs (Intel Xeon).", "Together these used 6.2 vCPU-hours."]}}